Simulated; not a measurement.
{"formula": "YIrF6", "space_group": "R-3", "property": "point defect", "of": {"defect": "interstitial H"}, "method": {"name": "DD-RSH-CAM supercell at one k-point, with the atoms held where r²SCAN left them after a search in PBEsol, and corrected for its size", "program": "VASP 6.6.1, with our DFT code for the band gap and the permittivities, and pydefect 0.10.1 for the correction", "known_error": "Hydrogen's levels were 0.13 eV from measured ones on average in eight semiconductors, though in wide gaps it came out deep where a shallow state is also seen."}, "notes": ["Charges from +1 to −1 were calculated, in a supercell of 48 atoms whose images lie 9.5 Å apart. There, at one mean-value k-point, away from Γ, VASP relaxed eleven defect structures with PBEsol, and then, with r²SCAN, the best at each charge that the defect held. A relaxation stops, often at its first step in the second functional, once it is predicted to gain under 4 meV more in the first or 8 meV in the second, and that gain is counted. One that runs out of steps may have up to 50 meV left. The size correction (after Kumagai and Oba) uses a static permittivity of 5.2 to 5.7 by axis.", "Only its likeliest places were calculated, so a lower one may have been missed. Only the nearest neighbours are listed, so longer bonds may be left out.", "The remaining notes are on the crystal's structure and ground state.", "In our tests on compounds of Rh, Ir, Pd, Pt or Au with oxygen or a halogen, the gap in r²SCAN was typically 30 to 50% narrower than HSE06's, which may itself be too wide.", "With spin–orbit coupling a gap in r²SCAN is usually too narrow, so it needn't be nearer the real one than the gap without."], "caution": "Some of these results are doubtful; see the notes after them.", "values": {"host_band_gap_eV": 8.31, "stable_charges": [1, -1], "transition_levels": [{"charges": "+1/-1", "above_valence_band_eV": 4.2, "below_conduction_band_eV": 4.11}]}, "structure": {"cell": {"a": 5.279, "c": 14.838}, "sites": [["Y", "3a", 0, 0, 0], ["Ir", "3b", 0, 0, 0.5], ["F", "18f", 0.0193, 0.3719, 0.2474]], "relaxed_in": "r²SCAN", "starting_structure": "a calculated one from the Alexandria database"}, "ground_state": {"method": "r²SCAN", "program": "our DFT code", "energy_above_hull_meV_per_atom": 73, "magnetic_order": "none"}, "notes_on_the_results": {"notes": ["VASP then ran DD-RSH-CAM on three of the defect's structures and on the perfect cell, with the atoms held. Those are the states that were stable in r²SCAN or might become so, and the hybrid hasn't tested any other charge. The valence-band top is the perfect cell's highest level, moved by r²SCAN's step from its k-point to the true top, and the gap of 8.3 eV is DD-RSH-CAM's by our DFT code. These values leave out spin–orbit coupling, which narrows the ground state's gap by 0.36 eV. DD-RSH-CAM's share of exact exchange falls from 100% at short range to 40% at long range, which is the inverse of the crystal's electronic permittivity, and is half way between at 0.3 Å. Where a band edge is made of d levels whose shell isn't full, DD-RSH-CAM's gap can be far too wide: by 1 to 3 eV in the monoxides from MnO to NiO (Liu et al., 2020, J. Phys.: Condens. Matter 32, 015502). In our tests it is 0.7 eV too wide in TiO₂, whose shell is empty, and in LiCoO₂, whose cobalt has no moment, it is 6.5 eV where HSE06 gives 4.2.", "As the Fermi level rises through the gap, the defect's charge goes from +1 to −1. (+1/−1) lies 4.20 eV above the valence-band top and 4.11 eV below the conduction-band bottom. It takes more than one electron at once (negative U), and there the charge 0 lies 0.35 eV higher.", "Counting from the valence-band top, the study from r²SCAN's energies, in HSE06's gap of 4.5 eV, has (+1/−1) at 1.55 eV. That puts (+1/−1) 2.94 eV below HSE06's conduction-band bottom.", "At a charge of +1, it has 2 F at 1.12 to 1.19 Å. At a charge of −1, it has 1 Ir at 1.51 Å, and one F atom has moved 1.5 Å away from it.", "At a charge of −1 at least one starting structure didn't settle, or rearranged the whole cell, and is left out."]}, "run_times": {"this_property": ["Our DFT code, r²SCAN DFPT permittivity and Born charges with their ground state (8 atoms, 5×5×5 k-mesh, further k-points of its own for the field's response): 20 s on 16 vCPUs (Intel Xeon).", "Our DFT code, RPA@r²SCAN dielectric matrix at one q-point with its ground state (8 atoms, 4 k-points, 1,071 empty bands, 150 eV screening cutoff): 9 s on 16 vCPUs (Intel Xeon).", "Our DFT code, DD-RSH-CAM single point (8 atoms, 98 k-points): 42 s on 16 vCPUs (Intel Xeon).", "Our DFT code, DD-RSH-CAM's screened stand-in single point with band energies (8 atoms, 98 k-points, bands at 3 k-points): 54 s on 16 vCPUs (Intel Xeon).", "Our DFT code, r²SCAN single point (8 atoms, 98 k-points): 5 s on 4 vCPUs (AMD EPYC).", "Our DFT code, HSE06 single point with band energies (8 atoms, 98 k-points, bands at 3 k-points): 31 s on 16 vCPUs (AMD EPYC).", "Our DFT code, r²SCAN single point with band energies (8 atoms, 196 k-points, bands at 4 k-points): 7 s on 4 vCPUs (AMD EPYC).", "Our DFT code, r²SCAN DFPT Γ-point phonons, permittivity and Born charges with their ground state (8 atoms, 5×5×5 k-mesh, further k-points of its own for the field's response): 17 s on 16 vCPUs (AMD EPYC).", "pydefect, finite-size charge corrections, 13 runs: 2 to 4 s each on 4 vCPUs (AMD EPYC), summing to 36 s.", "Its runs, timed or not, include those on the perfect crystal, and the semilocal search for the defect's structures."]}}